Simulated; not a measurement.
{"formula": "Ag3InSn2", "space_group": "Cmcm", "property": "Mössbauer parameters", "of": {"nucleus": "119Sn"}, "method": {"name": "r²SCAN", "program": "dft", "known_error": "In our tests its isomer shifts missed 27 measured ones by 0.12 mm/s on average, and its splittings were typically a quarter off, and too large for tin(II)."}, "notes": ["The parameters are for atoms at rest. Velocities are for the γ ray of 23.87 keV. The splitting has the sign of eQVzz, for the excited level's tabulated quadrupole moment Q of −132 mb (Stone, IAEA, INDC(NDS)-0833, 2021).", "The isomer shift is against CaSnO₃ or SnO₂, from the density at the nucleus by a straight line that is fitted to the measured shifts of 27 sites. How well it ranks similar crystals hasn't been tested.", "Spin–orbit coupling is left out, which can move the gradients at and beside In and Sn. In our tests it moved some heavy elements' by next to nothing, and Bi's in Bi₂Se₃ by over half.", "The remaining notes are on the crystal's structure and ground state.", "r²SCAN puts grey tin, the reference for Sn, about 0.1 eV per atom too far below white tin, the metal (against the real difference in Mehl et al., arXiv:2010.07168). So a metal's formation energy can be about 0.1 eV too high for each Sn atom, as our fit to measured intermetallics also finds, with a wide scatter. That changes its energy above the hull only where elemental Sn is a competing phase."], "values": {"sites": {"Sn": {"isomer_shift_mm_per_s": 2.42, "quadrupole_splitting_mm_per_s": 0.97, "Vzz_1e21_V_per_m2": -10.9, "asymmetry": 0.67, "Vzz_axis": "at 30° to its shortest bond (to Ag)"}}}, "structure": {"cell": {"a": 11.33, "b": 8.433, "c": 5.647}, "sites": [["Ag", "4a", 0, 0, 0], ["Ag", "8e", 0.3361, 0, 0], ["In", "4c", 0, 0.294, 0.25], ["Sn", "8g", 0.1673, 0.798, 0.25]], "relaxed_in": "r²SCAN", "starting_structure": "a calculated one from the Alexandria database"}, "ground_state": {"method": "r²SCAN", "program": "dft", "energy_above_hull_meV_per_atom": 96, "magnetic_order": "none"}, "notes_on_the_results": {"notes": ["At Sn, a coarser mesh of k-points changes the quadrupole splitting by 0.06 mm/s.", "By Löwdin's projections, Sn's valence shell holds 1.66 s and 2.74 p electrons, of which the p orbital along the axis of Vzz holds 1.06 electrons, and the two across it 0.84 each on average. These counts move charge from anions to cations, so they compare only between sites with like neighbours, and to about 0.03 electron. In our tests such counts followed large changes of a gradient, but not always those of about 10%. In a few test crystals an s electron was worth about +3.6 mm/s of shift, and a p electron −0.4."]}, "run_times": {"this_property": ["r²SCAN single point with electric field gradients, 2 runs (12 atoms): 10 s (360 k-points) and 25 s (672 k-points) on 16 vCPUs.", "r²SCAN single point (12 atoms, 336 k-points): 9 s on 16 vCPUs (AMD EPYC).", "Together these used 12 vCPU-minutes."]}}